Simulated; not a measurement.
{"formula": "Sr2Bi", "space_group": "I4/mmm", "property": "surface energy and work function", "of": {"face": "(1 0 1)", "termination": "half a plane of Sr, with Sr at 0.87 Å and Bi at 1.78 Å beneath it as cut"}, "method": {"name": "r²SCAN+rVV10 on a slab", "program": "dft", "known_error": "In our r²SCAN tests, work functions were 0.2 eV too low on average and up to 0.7 (37 faces of 16 crystals), and five elements' mean surface energies within 21% of measurement; compounds' are untested."}, "notes": ["The surface stress is rough: in our test on one face of a metal, it went from 0.8 to 1.9 N/m with the mesh and the thickness.", "The cut leaves half of one plane on each side, and a face that ends in a whole plane can have very different values.", "The cut breaks 12.6 Sr–Bi (3.52 to 3.67 Å) and 12.6 Sr–Sr (3.59 to 4.08 Å) bonds per nm², for the two new faces together.", "The slab is bare and stoichiometric. A learned potential (PET-OMat) chose its cut and starting positions, from which r²SCAN+rVV10 relaxed it. A reconstruction may have been missed, and no other thickness was tried.", "The values leave out spin–orbit coupling."], "values": {"surface_energy_J_per_m2": 0.6, "work_function_eV": 2.39, "tensile_surface_stress_averaged_over_directions_N_per_m": 0.4, "outer_atoms_move_out_from_slab_middle_A": {"Sr": 0.39}}, "structure": {"cell": {"a": 5.083, "c": 17.989}, "sites": [["Sr", "4c", 0, 0.5, 0], ["Sr", "4e", 0, 0, 0.1771], ["Bi", "4e", 0, 0, 0.3646]], "relaxed_in": "r²SCAN+rVV10", "starting_structure": "a calculated one from the Materials Project", "slab": {"atoms": 36, "thickness_A": 14.7, "surface_cell": {"a": 5.08, "b": 18.69, "gamma": 90.0}}}, "ground_state": {"method": "r²SCAN+rVV10", "program": "dft", "energy_above_hull_meV_per_atom": 25, "magnetic_order": "none"}, "notes_on_the_results": {"notes": ["Another cut of this face gives 0.6 J/m², as the mean of its two sides."]}, "run_times": {"this_property": ["The learned potential PET-OMat, first guess at the structure, which DFT may not use (6 atoms): 9 s on 4 vCPUs (Intel Xeon).", "The learned potential PET-OMat, screening and relaxations of candidate slabs, 4 runs (at most 112 atoms): from 21 s (1 face) to 2.2 min (12 faces) on 16 vCPUs, summing to 4.1 min.", "r²SCAN+rVV10 relaxation in a fixed cell, 5 runs (cell with vacuum): from 11 s (12 atoms, 64 k-points, 4 steps) to 2.2 min (48 atoms, 16 k-points, 5 steps) on 16 vCPUs (AMD EPYC), summing to 6.2 min.", "r²SCAN+rVV10 single point, 10 runs: from 10 s (12 atoms, 121 k-points, cell with vacuum) to 1.7 min (24 atoms, 55 k-points, cell with vacuum) on 16 vCPUs (AMD EPYC), summing to 7.2 min.", "Together these used 4.7 vCPU-hours.", "These runs were for 5 cuts of its faces together."]}}